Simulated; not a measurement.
{"formula": "Na3MoO3N", "space_group": "Pmn2_1", "property": "dielectric response", "method": {"name": "r²SCAN perturbation theory, at 0 K", "program": "dft", "known_error": "In our tests against measurements, in r²SCAN, electronic permittivities under 5, in transition metals' compounds, were typically 10% off (4 crystals), and static ones under 20 were 4% off (85, mostly measured at room temperature)."}, "notes": ["The indices and the reflectance, at normal incidence, hold well below the gap and above the vibrations, and the polarisability is by Clausius and Mossotti's relation. A single permittivity is a mean over directions, and the single index and the reflectance follow from the mean electronic permittivity. The principal indices are listed lowest first, and the birefringence is their spread.", "Tensors have x along a and y in the plane of a and b, and a Born tensor is that of the atom at its site's listed position, with a row for each direction of the field. An element's sites are numbered in the structure's order.", "The listed frequencies are harmonic, at Γ and transverse, with each degenerate set given once. Stability away from Γ wasn't calculated.", "The static permittivity is for a cell that keeps its shape, so it leaves out any part from a piezoelectric strain.", "The remaining notes are on the crystal's structure and ground state.", "In a wide-gap oxide of Ti, V, Nb, Ta, Mo or W, the gap in r²SCAN is typically 0 to 15% below the measured edge of absorption, by our tests."], "structure": {"cell": {"a": 7.281, "b": 6.204, "c": 5.554}, "sites": [["Na", "2a", 0, 0.1697, 0], ["Na", "4b", 0.2433, 0.329, 0.4977], ["Mo", "2a", 0, 0.8282, 0.4869], ["O", "2a", 0, 0.1101, 0.585], ["O", "4b", 0.208, 0.6875, 0.5868], ["N", "2a", 0, 0.8251, 0.1758]], "relaxed_in": "r²SCAN", "starting_structure": "a measured one from the Crystallography Open Database"}, "values": {"static_permittivity": 5.07, "electronic_permittivity": 2.73, "ionic_permittivity": 2.34, "refractive_index": 1.65, "principal_refractive_indices": [1.61, 1.626, 1.722], "birefringence": 0.112, "reflectance_below_the_gap": 0.061, "electronic_polarisability_Å3_per_formula_unit": 11.0, "static_permittivity_tensor": [[4.91, 0, 0], [0, 4.7, 0], [0, 0, 5.61]], "electronic_permittivity_tensor": [[2.64, 0, 0], [0, 2.59, 0], [0, 0, 2.97]], "born_charges_e": [{"site": "Na1", "mean": 1.1, "tensor": [[1.26, 0, 0], [0, 0.92, 0.02], [0, -0.19, 1.11]]}, {"site": "Na2", "mean": 1.07, "tensor": [[0.97, -0.11, -0.07], [0.08, 1.17, 0.01], [0.17, -0.1, 1.07]]}, {"site": "Mo", "mean": 3.06, "tensor": [[3.12, 0, 0], [0, 2.79, 0.03], [0, 0.07, 3.26]]}, {"site": "O1", "mean": -1.54, "tensor": [[-0.98, 0, 0], [0, -2.47, -0.58], [0, -0.86, -1.16]]}, {"site": "O2", "mean": -1.6, "tensor": [[-2.22, 0.78, -0.57], [0.62, -1.4, 0.3], [-0.8, 0.4, -1.17]]}, {"site": "N", "mean": -1.57, "tensor": [[-0.89, 0, 0], [0, -0.8, -0.02], [0, -0.04, -3.01]]}], "infrared_active_frequencies_cm-1": [102, 106, 127, 144, 156, 182, 185, 193, 201, 203, 208, 217, 231, 234, 237, 254, 259, 267, 268, 272, 338, 352, 353, 357, 376, 414, 420, 432, 724, 733, 757, 773, 789, 978, 987], "permittivity_that_each_adds": [0.0, 0.0, 0.0, 0.0, 0.01, 0.0, 0.02, 0.29, 0.04, 0.21, 0.19, 0.36, 0.11, 0.1, 0.0, 0.11, 0.0, 0.03, 0.0, 0.0, 0.01, 0.1, 0.07, 0.06, 0.0, 0.03, 0.0, 0.03, 0.21, 0.0, 0.16, 0.12, 0.0, 0.07, 0.0], "other_optical_frequencies_cm-1": [84, 108, 165, 179, 220, 247, 280, 362, 436, 762], "highest_polar_longitudinal_frequency_cm-1": 1018}, "ground_state": {"method": "r²SCAN", "program": "dft", "energy_above_hull_meV_per_atom": 0, "magnetic_order": "none"}, "notes_on_the_results": {"notes": ["Of the 2.34 that the ions add to the mean permittivity, 0.36 comes from the vibration at 217 cm⁻¹ (kinetic energy 76% Na and 14% Mo), 0.29 from that at 193 cm⁻¹ (83% Na and 11% Mo) and 0.21 from that at 203 cm⁻¹ (84% Na and 12% Mo). The polar vibrations' mean frequency, weighted by what each adds and taken over inverse squares, is 256 cm⁻¹.", "The lowest optical vibration's kinetic energy is 43% Mo, 31% O and 24% Na, and the highest one's 85% N."]}, "run_times": {"this_property": ["r²SCAN DFPT Γ-point phonons, permittivity and Born charges with their ground state (16 atoms, 36 k-points, further k-points of its own for the field's response): 26 s on 16 vCPUs (AMD EPYC)."]}}